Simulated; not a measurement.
{"material": "monolayer MoSSe (Se side down) on Rh(110)", "family": "contacts to monolayer semiconductors", "design": {"channel": "Se-down-MoSSe", "contact": "Rh", "face": "(110)"}, "system": "monolayer MoSSe (Se side down) on Rh(110)", "channel": "MoSSe (Se side down)", "contact": "Rh", "contact_structure": "fcc", "contact_face": "(110)", "method": "One unstrained sheet on a slab of the contact, relaxed in r²SCAN+rVV10 by our DFT code, with 0.1 eV of Gaussian smearing, from a structure that the learned potential PET-MAD had chosen and relaxed. The Fermi level and the electrostatic potential are from r²SCAN+rVV10 single points in our DFT code. The work of separation is from r²SCAN+rVV10 single points on the whole and its two parts, in our DFT code. The free sheet's HSE06 band edges, from our DFT code, with corrections for spin–orbit coupling and the k-mesh from r²SCAN+rVV10 in VASP 6.6.1 (our patched build), are placed by the electrostatic potential at the sheet's innermost atoms. The values are the cells' weighted mean. The sheet can shift the work function even of this contact's underside, so that is taken from a single point on each bare slab, with the contact's atoms left in place, in r²SCAN+rVV10 in our DFT code. The change in the vacuum level is counted from that bare underside too, so it includes any change that the sheet makes by moving the contact's top atoms.", "check_against_measurements": {"summary": "Against published spectra of 18 monolayers on clean conductors (such as those of Bruix et al.), hole barriers were 0.20 eV off (root mean square, and 0.64 at worst), and the change from one channel to another 0.13 eV off, while three monolayer transistors' electron barriers (Xing et al. and Liu et al.) were 0.16 to 0.63 eV under the calculated ones. The change from one contact to another is much less sure: in those spectra it was 0.23 eV off, no better than predicting no change (0.20), and in devices, mostly of thicker flakes that were calculated as one sheet, it was 0.34 eV off against 0.42, a gain that rests on one laboratory's series, with only 5 of 14 large calculated changes measured at half their size or more. One more measured contact gave no result, as its relaxation didn't settle. A later comparison, with one spectrum each of MoSSe, WSSe, PtTe₂, phosphorene, arsenene and PbI₂ (such as that of Sakano et al.), was worse: their hole barriers were 0.38 eV off (0.73 for phosphorene), and a change of channel 0.41 eV, against 0.73 for predicting none. Beyond those, only the dichalcogenides of Mo and W, PtSe₂, InSe and GaSe were compared. The other properties, the metallic compounds and most of the other contacts weren't.", "properties": {"electron barrier": {"bar": "missed, with an error of 0.23 eV in a change of contact in spectra, against 0.20 for predicting no change, though it met the bar in devices and, over all the spectra, for a change of channel", "least_change_taken_as_resolved": "0.45 eV"}, "hole barrier": {"bar": "missed, with an error of 0.23 eV in a change of contact in spectra, against 0.20 for predicting no change, though it met the bar in devices and, over all the spectra, for a change of channel", "least_change_taken_as_resolved": "0.45 eV"}}, "failed": {"a barrier's change between two contacts, against spectra": "an error in a change of 0.23 eV, against a bar of 0.40 and 0.20 for predicting no change, though it beat that against devices"}}, "limits": "This is an ideal, clean and static contact to an undoped sheet, unlike a metal that is evaporated straight onto one. The free sheet's edges are moved rigidly, which leaves out the contact's screening of the gap and the mixing of their states. Barriers read from transistors can be far lower. Only pure Fe, Co and Ni have spin, and no charge density wave is looked for, though a contact's free top layer can relax into one. A thin slab's work function and the change in its vacuum level swing with its thickness, and the sheet can settle differently on each slab. Here the two slabs' changes are 0.14 eV apart (2.9% of the work function).", "notes": ["its edges are moved with the potential at its middle, so once carriers enter a band that lies on one side, the barriers can be off by about 0.3 eV"], "caution": "Some of these results are doubtful; see the notes after them.", "definitions": "The electron barrier is the sheet's conduction edge less the Fermi level, and the hole barrier the Fermi level less its valence edge. The spacing is between the two facing planes of atoms. The work of separation parts the two without letting either relax.", "free_sheet": {"structure": "Janus 2H", "lattice_A": [3.237, 3.237], "ionisation_energy_eV": 5.588, "electron_affinity_eV": 3.641}, "values": {"electron_barrier_eV": 0.991, "hole_barrier_eV": 0.956, "work_function_of_slab_underside_eV": 4.669, "vacuum_level_change_on_adding_sheet_eV": 0.642, "rigid_work_of_separation_J_per_m2": 1.459, "spacing_between_outer_planes_A": 2.275}, "cells": [{"contact_thickness": "6 planes", "contact_strains": [0.0326, -0.0376], "area_A2": 90.72, "weight": 0.5, "values": {"electron_barrier_eV": 0.96, "hole_barrier_eV": 0.987, "work_function_of_slab_underside_eV": 4.574, "vacuum_level_change_on_adding_sheet_eV": 0.709, "rigid_work_of_separation_J_per_m2": 1.494, "spacing_between_outer_planes_A": 2.291}, "largest_force_eV_per_A": 0.012, "structure_from_learned_potential": {"cell_A": [[-1.618, 8.409, 0.0], [-9.71, -5.606, 0.0], [0.0, 0.0, 26.092]], "symbols": ["Mo", "S", "Se", "Mo", "S", "Se", "Mo", "S", "Se", "Mo", "S", "Se", "Mo", "S", "Se", "Mo", "S", "Se", "Mo", "S", "Se", "Mo", "S", "Se", "Mo", "S", "Se", "Mo", "S", "Se", "Rh", "Rh", "Rh", "Rh", "Rh", "Rh", "Rh", "Rh", "Rh", "Rh", "Rh", "Rh", "Rh", "Rh", "Rh", "Rh", "Rh", "Rh", "Rh", "Rh", "Rh", "Rh", "Rh", "Rh", "Rh", "Rh", "Rh", "Rh", "Rh", "Rh", "Rh", "Rh", "Rh", "Rh", "Rh", "Rh", "Rh", "Rh", "Rh", "Rh", "Rh", "Rh", "Rh", "Rh", "Rh", "Rh", "Rh", "Rh", "Rh", "Rh", "Rh", "Rh", "Rh", "Rh"], "positions_A": [[-12.367, -2.822, 17.522], [-12.369, -0.943, 19.022], [-12.398, -0.931, 15.749], [-13.999, -0.029, 17.506], [-13.975, 1.822, 19.06], [-14.01, 1.841, 15.825], [-9.139, -2.81, 17.524], [-9.155, -0.932, 19.043], [-9.104, -0.915, 15.833], [-10.763, 0.002, 17.493], [-10.761, 1.853, 19.04], [-10.77, 1.908, 15.81], [-12.381, 2.796, 17.524], [-12.377, 4.664, 19.056], [-12.37, 4.664, 15.82], [-7.494, -0.027, 17.547], [-7.528, 1.858, 19.061], [-7.519, 1.847, 15.883], [-9.152, 2.821, 17.526], [-9.156, 4.667, 19.069], [-9.148, 4.672, 15.802], [-4.277, -0.046, 17.559], [-4.259, 1.846, 19.07], [-4.267, 1.804, 15.839], [-5.887, 2.763, 17.541], [-5.9, 4.646, 19.051], [-5.938, 4.614, 15.84], [-7.536, 5.588, 17.536], [-7.517, 7.442, 19.092], [-7.469, 7.426, 15.825], [-2.368, 5.918, 13.508], [-6.782, 4.369, 13.52], [-3.034, 3.445, 13.507], [-7.544, 1.862, 13.489], [-3.795, 0.982, 13.517], [0.044, -0.04, 13.507], [-8.32, -0.64, 13.513], [-4.566, -1.506, 13.558], [-8.92, -3.163, 13.562], [-2.266, -0.77, 12.226], [-6.745, -2.337, 12.24], [-4.598, 5.153, 12.239], [-9.062, 3.577, 12.219], [-5.297, 2.65, 12.216], [-1.512, 1.704, 12.227], [-9.804, 1.084, 12.213], [-6.038, 0.158, 12.214], [-0.805, 4.193, 12.239], [-3.776, 0.934, 10.93], [-8.272, -0.623, 10.93], [-4.495, -1.557, 10.93], [-8.991, -3.114, 10.93], [-6.833, 4.36, 10.93], [-3.057, 3.426, 10.93], [-9.71, -5.606, 10.93], [-7.552, 1.869, 10.93], [-2.338, 5.918, 10.93], [-5.304, 2.647, 9.549], [-9.8, 1.09, 9.549], [-6.024, 0.156, 9.549], [-10.519, -1.402, 9.549], [-6.743, -2.336, 9.549], [-4.585, 5.139, 9.549], [-1.528, 1.713, 9.549], [-9.081, 3.582, 9.549], [-2.248, -0.779, 9.549], [-6.833, 4.36, 8.188], [0.0, 0.0, 8.188], [-7.552, 1.869, 8.188], [-2.338, 5.918, 8.188], [-8.272, -0.623, 8.188], [-4.495, -1.557, 8.188], [-3.057, 3.426, 8.188], [-8.991, -3.114, 8.188], [-3.776, 0.934, 8.188], [-6.743, -2.336, 7.0], [-1.528, 1.713, 7.0], [-9.081, 3.582, 7.0], [-2.248, -0.779, 7.0], [-9.8, 1.09, 7.0], [-6.024, 0.156, 7.0], [-4.585, 5.139, 7.0], [-10.519, -1.402, 7.0], [-5.304, 2.647, 7.0]]}, "structure_after_dft": {"cell_A": [[-1.618, 8.409, 0.0], [-9.71, -5.606, 0.0], [0.0, 0.0, 26.092]], "symbols": ["Mo", "S", "Se", "Mo", "S", "Se", "Mo", "S", "Se", "Mo", "S", "Se", "Mo", "S", "Se", "Mo", "S", "Se", "Mo", "S", "Se", "Mo", "S", "Se", "Mo", "S", "Se", "Mo", "S", "Se", "Rh", "Rh", "Rh", "Rh", "Rh", "Rh", "Rh", "Rh", "Rh", "Rh", "Rh", "Rh", "Rh", "Rh", "Rh", "Rh", "Rh", "Rh", "Rh", "Rh", "Rh", "Rh", "Rh", "Rh", "Rh", "Rh", "Rh", "Rh", "Rh", "Rh", "Rh", "Rh", "Rh", "Rh", "Rh", "Rh", "Rh", "Rh", "Rh", "Rh", "Rh", "Rh", "Rh", "Rh", "Rh", "Rh", "Rh", "Rh", "Rh", "Rh", "Rh", "Rh", "Rh", "Rh"], "positions_A": [[-12.358, -2.817, 17.497], [-12.368, -0.93, 18.981], [-12.399, -0.925, 15.729], [-14.006, -0.015, 17.48], [-13.976, 1.828, 19.038], [-14.034, 1.85, 15.786], [-9.149, -2.8, 17.501], [-9.166, -0.918, 19.011], [-9.084, -0.901, 15.813], [-10.764, 0.016, 17.455], [-10.773, 1.865, 19.001], [-10.777, 1.931, 15.784], [-12.399, 2.809, 17.5], [-12.382, 4.671, 19.028], [-12.371, 4.674, 15.782], [-7.497, -0.01, 17.538], [-7.532, 1.874, 19.036], [-7.517, 1.853, 15.846], [-9.153, 2.828, 17.502], [-9.168, 4.675, 19.038], [-9.152, 4.684, 15.777], [-4.278, -0.047, 17.553], [-4.258, 1.856, 19.032], [-4.26, 1.788, 15.82], [-5.895, 2.771, 17.517], [-5.902, 4.654, 19.019], [-5.958, 4.619, 15.816], [-7.544, 5.596, 17.526], [-7.521, 7.447, 19.069], [-7.477, 7.435, 15.81], [-2.365, 5.902, 13.486], [-6.741, 4.381, 13.508], [-3.043, 3.458, 13.494], [-7.54, 1.857, 13.479], [-3.809, 1.006, 13.516], [0.04, -0.071, 13.499], [-8.367, -0.66, 13.508], [-4.536, -1.497, 13.534], [-8.957, -3.185, 13.526], [-2.266, -0.766, 12.249], [-6.745, -2.336, 12.253], [-4.596, 5.156, 12.233], [-9.066, 3.577, 12.236], [-5.302, 2.652, 12.217], [-1.52, 1.702, 12.251], [-9.796, 1.082, 12.217], [-6.028, 0.157, 12.229], [-0.807, 4.189, 12.232], [-3.776, 0.934, 10.919], [-8.272, -0.623, 10.919], [-4.495, -1.557, 10.919], [-8.991, -3.114, 10.919], [-6.833, 4.36, 10.919], [-3.057, 3.426, 10.919], [-9.71, -5.606, 10.919], [-7.552, 1.869, 10.919], [-2.338, 5.918, 10.919], [-5.304, 2.647, 9.573], [-9.8, 1.09, 9.573], [-6.024, 0.156, 9.573], [-10.519, -1.402, 9.573], [-6.743, -2.336, 9.573], [-4.585, 5.139, 9.573], [-1.528, 1.713, 9.573], [-9.081, 3.582, 9.573], [-2.248, -0.779, 9.573], [-6.833, 4.36, 8.21], [0.0, 0.0, 8.21], [-7.552, 1.869, 8.21], [-2.338, 5.918, 8.21], [-8.272, -0.623, 8.21], [-4.495, -1.557, 8.21], [-3.057, 3.426, 8.21], [-8.991, -3.114, 8.21], [-3.776, 0.934, 8.21], [-6.743, -2.336, 7.029], [-1.528, 1.713, 7.029], [-9.081, 3.582, 7.029], [-2.248, -0.779, 7.029], [-9.8, 1.09, 7.029], [-6.024, 0.156, 7.029], [-4.585, 5.139, 7.029], [-10.519, -1.402, 7.029], [-5.304, 2.647, 7.029]]}}, {"contact_thickness": "7 planes", "contact_strains": [0.0326, -0.0376], "area_A2": 90.72, "weight": 0.5, "values": {"electron_barrier_eV": 1.022, "hole_barrier_eV": 0.925, "work_function_of_slab_underside_eV": 4.765, "vacuum_level_change_on_adding_sheet_eV": 0.574, "rigid_work_of_separation_J_per_m2": 1.424, "spacing_between_outer_planes_A": 2.26}, "largest_force_eV_per_A": 0.011, "structure_from_learned_potential": {"cell_A": [[-1.618, 8.409, 0.0], [-9.71, -5.606, 0.0], [0.0, 0.0, 27.443]], "symbols": ["Mo", "S", "Se", "Mo", "S", "Se", "Mo", "S", "Se", "Mo", "S", "Se", "Mo", "S", "Se", "Mo", "S", "Se", "Mo", "S", "Se", "Mo", "S", "Se", "Mo", "S", "Se", "Mo", "S", "Se", "Rh", "Rh", "Rh", "Rh", "Rh", "Rh", "Rh", "Rh", "Rh", "Rh", "Rh", "Rh", "Rh", "Rh", "Rh", "Rh", "Rh", "Rh", "Rh", "Rh", "Rh", "Rh", "Rh", "Rh", "Rh", "Rh", "Rh", "Rh", "Rh", "Rh", "Rh", "Rh", "Rh", "Rh", "Rh", "Rh", "Rh", "Rh", "Rh", "Rh", "Rh", "Rh", "Rh", "Rh", "Rh", "Rh", "Rh", "Rh", "Rh", "Rh", "Rh", "Rh", "Rh", "Rh", "Rh", "Rh", "Rh", "Rh", "Rh", "Rh", "Rh", "Rh", "Rh"], "positions_A": [[-12.354, -2.832, 18.875], [-12.356, -0.954, 20.375], [-12.386, -0.941, 17.099], [-13.984, -0.039, 18.857], [-13.961, 1.814, 20.41], [-13.998, 1.832, 17.175], [-9.125, -2.82, 18.876], [-9.143, -0.942, 20.395], [-9.094, -0.926, 17.184], [-10.752, -0.008, 18.846], [-10.748, 1.842, 20.391], [-10.758, 1.897, 17.159], [-12.366, 2.786, 18.874], [-12.364, 4.653, 20.407], [-12.355, 4.655, 17.171], [-7.483, -0.036, 18.898], [-7.516, 1.848, 20.412], [-7.507, 1.838, 17.235], [-9.14, 2.811, 18.877], [-9.142, 4.657, 20.421], [-9.133, 4.663, 17.152], [-4.265, -0.055, 18.909], [-4.247, 1.838, 20.422], [-4.255, 1.796, 17.191], [-5.875, 2.756, 18.893], [-5.886, 4.637, 20.403], [-5.924, 4.606, 17.191], [-7.521, 5.579, 18.887], [-7.505, 7.433, 20.443], [-7.457, 7.417, 17.178], [-2.37, 5.923, 14.874], [-6.794, 4.367, 14.884], [-3.033, 3.444, 14.868], [-7.542, 1.861, 14.846], [-3.786, 0.977, 14.88], [0.039, -0.034, 14.869], [-8.31, -0.637, 14.872], [-4.561, -1.509, 14.93], [-8.924, -3.158, 14.938], [-2.268, -0.77, 13.59], [-6.745, -2.337, 13.604], [-4.6, 5.154, 13.606], [-9.063, 3.579, 13.584], [-5.294, 2.651, 13.58], [-1.508, 1.705, 13.591], [-9.805, 1.084, 13.577], [-6.035, 0.157, 13.578], [-0.804, 4.193, 13.605], [-3.776, 0.934, 12.251], [-8.272, -0.623, 12.251], [-4.495, -1.557, 12.251], [-8.991, -3.114, 12.251], [-6.833, 4.36, 12.251], [-3.057, 3.426, 12.251], [-9.71, -5.606, 12.251], [-7.552, 1.869, 12.251], [-2.338, 5.918, 12.251], [-5.304, 2.647, 10.919], [-9.8, 1.09, 10.919], [-6.024, 0.156, 10.919], [-10.519, -1.402, 10.919], [-6.743, -2.336, 10.919], [-4.585, 5.139, 10.919], [-1.528, 1.713, 10.919], [-9.081, 3.582, 10.919], [-2.248, -0.779, 10.919], [-6.833, 4.36, 9.569], [0.0, 0.0, 9.569], [-7.552, 1.869, 9.569], [-2.338, 5.918, 9.569], [-8.272, -0.623, 9.569], [-4.495, -1.557, 9.569], [-3.057, 3.426, 9.569], [-8.991, -3.114, 9.569], [-3.776, 0.934, 9.569], [-6.743, -2.336, 8.216], [-1.528, 1.713, 8.216], [-9.081, 3.582, 8.216], [-2.248, -0.779, 8.216], [-9.8, 1.09, 8.216], [-6.024, 0.156, 8.216], [-4.585, 5.139, 8.216], [-10.519, -1.402, 8.216], [-5.304, 2.647, 8.216], [-8.272, -0.623, 7.0], [-3.057, 3.426, 7.0], [-8.991, -3.114, 7.0], [-3.776, 0.934, 7.0], [0.0, 0.0, 7.0], [-7.552, 1.869, 7.0], [-4.495, -1.557, 7.0], [-2.338, 5.918, 7.0], [-6.833, 4.36, 7.0]]}, "structure_after_dft": {"cell_A": [[-1.618, 8.409, 0.0], [-9.71, -5.606, 0.0], [0.0, 0.0, 27.443]], "symbols": ["Mo", "S", "Se", "Mo", "S", "Se", "Mo", "S", "Se", "Mo", "S", "Se", "Mo", "S", "Se", "Mo", "S", "Se", "Mo", "S", "Se", "Mo", "S", "Se", "Mo", "S", "Se", "Mo", "S", "Se", "Rh", "Rh", "Rh", "Rh", "Rh", "Rh", "Rh", "Rh", "Rh", "Rh", "Rh", "Rh", "Rh", "Rh", "Rh", "Rh", "Rh", "Rh", "Rh", "Rh", "Rh", "Rh", "Rh", "Rh", "Rh", "Rh", "Rh", "Rh", "Rh", "Rh", "Rh", "Rh", "Rh", "Rh", "Rh", "Rh", "Rh", "Rh", "Rh", "Rh", "Rh", "Rh", "Rh", "Rh", "Rh", "Rh", "Rh", "Rh", "Rh", "Rh", "Rh", "Rh", "Rh", "Rh", "Rh", "Rh", "Rh", "Rh", "Rh", "Rh", "Rh", "Rh", "Rh"], "positions_A": [[-12.346, -2.827, 18.841], [-12.357, -0.941, 20.327], [-12.385, -0.934, 17.074], [-13.993, -0.022, 18.824], [-13.963, 1.824, 20.376], [-14.025, 1.841, 17.123], [-9.135, -2.809, 18.845], [-9.152, -0.929, 20.356], [-9.08, -0.908, 17.158], [-10.753, 0.007, 18.806], [-10.762, 1.859, 20.344], [-10.763, 1.914, 17.123], [-12.383, 2.799, 18.836], [-12.366, 4.658, 20.367], [-12.354, 4.669, 17.119], [-7.487, -0.02, 18.879], [-7.523, 1.864, 20.379], [-7.504, 1.847, 17.196], [-9.144, 2.818, 18.842], [-9.153, 4.665, 20.377], [-9.143, 4.677, 17.114], [-4.267, -0.053, 18.89], [-4.247, 1.847, 20.376], [-4.252, 1.792, 17.163], [-5.884, 2.767, 18.865], [-5.889, 4.65, 20.364], [-5.939, 4.611, 17.16], [-7.529, 5.587, 18.864], [-7.508, 7.438, 20.406], [-7.462, 7.425, 17.146], [-2.37, 5.908, 14.854], [-6.771, 4.378, 14.874], [-3.038, 3.458, 14.863], [-7.542, 1.856, 14.84], [-3.784, 0.994, 14.881], [0.013, -0.06, 14.864], [-8.337, -0.655, 14.87], [-4.536, -1.497, 14.926], [-8.958, -3.185, 14.926], [-2.274, -0.768, 13.61], [-6.745, -2.337, 13.62], [-4.602, 5.154, 13.602], [-9.062, 3.578, 13.602], [-5.297, 2.652, 13.584], [-1.511, 1.703, 13.611], [-9.8, 1.084, 13.582], [-6.031, 0.157, 13.59], [-0.803, 4.19, 13.601], [-3.776, 0.934, 12.248], [-8.272, -0.623, 12.248], [-4.495, -1.557, 12.248], [-8.991, -3.114, 12.248], [-6.833, 4.36, 12.248], [-3.057, 3.426, 12.248], [-9.71, -5.606, 12.248], [-7.552, 1.869, 12.248], [-2.338, 5.918, 12.248], [-5.304, 2.647, 10.932], [-9.8, 1.09, 10.932], [-6.024, 0.156, 10.932], [-10.519, -1.402, 10.932], [-6.743, -2.336, 10.932], [-4.585, 5.139, 10.932], [-1.528, 1.713, 10.932], [-9.081, 3.582, 10.932], [-2.248, -0.779, 10.932], [-6.833, 4.36, 9.593], [0.0, 0.0, 9.593], [-7.552, 1.869, 9.593], [-2.338, 5.918, 9.593], [-8.272, -0.623, 9.593], [-4.495, -1.557, 9.593], [-3.057, 3.426, 9.593], [-8.991, -3.114, 9.593], [-3.776, 0.934, 9.593], [-6.743, -2.336, 8.234], [-1.528, 1.713, 8.234], [-9.081, 3.582, 8.234], [-2.248, -0.779, 8.234], [-9.8, 1.09, 8.234], [-6.024, 0.156, 8.234], [-4.585, 5.139, 8.234], [-10.519, -1.402, 8.234], [-5.304, 2.647, 8.234], [-8.272, -0.623, 7.036], [-3.057, 3.426, 7.036], [-8.991, -3.114, 7.036], [-3.776, 0.934, 7.036], [0.0, 0.0, 7.036], [-7.552, 1.869, 7.036], [-4.495, -1.557, 7.036], [-2.338, 5.918, 7.036], [-6.833, 4.36, 7.036]]}}], "notes_on_the_results": {"notes": ["the sheet is polar, so its ionisation energy and affinity are those of the side that faces the contact; on the free sheet's far side the vacuum level differs from that side's by +0.74 eV, in r²SCAN+rVV10", "the sheet is chemically bound, by over 1 J/m², so mixed states may lie in its gap, and the barriers only say where the free sheet's edges would lie"]}, "run_times": ["starting structure from the learned potential PET-MAD, 2 runs (84 to 93 atoms): 58 to 83 s each on 16 vCPUs (AMD EPYC).", "r²SCAN+rVV10 relaxation in our DFT code, 2 runs (84 to 93 atoms): 738 to 819 s each on 16 vCPUs (AMD EPYC).", "r²SCAN+rVV10 single point in our DFT code, 2 runs (84 to 93 atoms): 100 to 133 s each on 60 vCPUs (AMD EPYC).", "r²SCAN+rVV10 single points on the whole and its two parts in our DFT code, 2 runs (84 to 93 atoms): 157 to 336 s each on 16 vCPUs (AMD EPYC, Intel Xeon).", "single point in r²SCAN+rVV10, in our DFT code, 2 runs (54 to 63 atoms): 56 to 131 s each on 16 vCPUs (AMD EPYC, Intel Xeon)."]}